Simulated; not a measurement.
{"formula": "AcCoIO6", "space_group": "P312", "property": "refractive index and optical absorption", "method": {"name": "r²SCAN by independent particles, moved to HSE06's gap, without excitons, local fields, phonons or spin–orbit coupling", "program": "dft", "known_error": "We have no test on magnets, and in our tests on 54 other crystals with direct gaps over 1.2 eV, it missed the refractive index measured below the gap by 3% on average."}, "notes": ["The onsets share the error of HSE06's gap. In our tests on 44 magnetic insulators of 3d metals, HSE06 missed the measured gap, mostly an edge of absorption, by 0.7 eV on average, and was usually too wide.", "The remaining notes are on the crystal's structure and ground state.", "r²SCAN can choose the wrong magnetic order, or give one to a crystal that really has none."], "caution": "Some of these results are doubtful; see the notes after them.", "structure": {"cell": {"a": 5.275, "c": 5.319}, "sites": [["Co", "1a", 0, 0, 0], ["Ac", "1d", "1/3", "2/3", 0.5], ["I", "1e", "2/3", "1/3", 0], ["O", "6l", 0.3599, 0.0553, 0.7958]], "relaxed_in": "r²SCAN", "starting_structure": "a calculated one from the Alexandria database"}, "values": {"refractive_index_at_long_wavelengths": 1.9, "electronic_permittivity": 3.61, "refractive_index_at_589_nm": 1.94, "refractive_index_at_589_nm_by_polarisation": {"across c": 1.97, "along c": 1.88}, "birefringence_at_long_wavelengths": 0.07, "birefringence_at_589_nm": 0.096, "abbe_number": 23, "onset_of_direct_absorption_at_1_per_μm_eV": 3.08, "onset_above_band_gap_eV": 0.09, "onset_of_direct_absorption_at_10_per_μm_eV": 3.82, "direct_absorption_at_589_nm_per_μm": 0, "efficiency_of_an_ideal_solar_cell_0.5_μm_thick_by_direct_absorption_percent": 3.5}, "ground_state": {"method": "r²SCAN", "program": "dft", "energy_above_hull_meV_per_atom": 22, "magnetic_order": "antiferromagnetic"}, "notes_on_the_results": {"notes": ["Every transition is moved up by 1.70 eV, which makes the least direct gap 2.98 eV, as in HSE06. That is also its band gap.", "The transition across r²SCAN's least direct gap is forbidden or nearly so: its Kane energy 2|p|²/m is under 0.01 eV. The first transition at that point whose mean Kane energy is 1 eV or more lies 3.04 eV higher.", "Some polarisation reaches 1 per μm at 3.06 eV, and at 3.75 eV all of them do, a spread of 0.69 eV. By axis, it is first reached at 3.07 eV across c and 3.74 eV along c.", "Up to 10 eV, the mean ε₂, smoothed by 0.1 eV, has peaks of 0.43 at 3.2 eV, 1.3 at 4.0 eV and 2.8 at 7.3 eV.", "Sunlight (AM1.5G) offers 2.0 mA/cm² above the band gap of 2.98 eV, of which a film 500 nm thick on a mirror, with no reflection at its front, absorbs 1.4. With only the radiative loss of a perfect absorber with that gap, a film's efficiency would be 3.5%. That is as uncertain as the absorption near the edge.", "The shift exceeds the gap that it corrects, so the strength of the absorption near the edge is uncertain. Where that absorption is strong, the index is uncertain too, even at long wavelengths. In a magnet one shift for all transitions is crude, and those within an ion's own shell, which colour many such crystals, are missing. Its magnetic order, with its orbitals, has less symmetry than the given structure, and so adds to any difference between polarisations. Domains, or warmth, would average that part out. If p, d or f levels of I form a band edge, spin–orbit coupling mixes them, which can brighten a weak or forbidden transition, though not one that parity forbids, and can shrink the spread between polarisations.", "The order of its spins splits polarisations that the given structure makes alike, so the spread of the onsets is unsure, and the birefringence may owe something to that order.", "The remaining notes are on the crystal's structure and ground state.", "In its magnetic order, a distortion strains the crystal by up to 0.4% and shifts atoms by up to 0.02 Å, which is averaged out in the structure that is given.", "Without a U, the gap in r²SCAN of a compound with moments on an open d shell can be several times too narrow."]}, "run_times": {"this_property": ["HSE06 single point with band energies (36 atoms, 9 k-points, bands at 2 k-points, spin-polarised): 3.4 min on 32 vCPUs (Intel Xeon).", "r²SCAN single point with independent-particle optics, 2 runs (36 atoms, 96 k-points, spin-polarised): 6.0 min (1 k-point for the optics, 115 empty bands) and 1.9 h (177 empty bands, k·p interpolation between the k-points) on 16 vCPUs (Intel Xeon).", "Together these used 34 vCPU-hours."]}}